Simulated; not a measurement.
{"formula": "Li4VO4F", "space_group": "Cc", "property": "relaxed structure and formation energy", "method": {"name": "r²SCAN", "program": "dft", "known_error": "On oxides and halides in our tests, it missed measured formation enthalpies by 0.07 eV per atom and volumes by 1% on average. Its competing phases and elements may have used any of our builds. Put on one zero, their energies agreed within 0.13 meV per atom in nine of ten, but about one magnetic run in fifty ended in another state."}, "notes": ["A learned potential took the relaxation's first steps, and DFT finished it. No distortion of lower symmetry was looked for, except any that an order of spins or orbitals brings, so the crystal may be unstable against one.", "The hull is built from a list of measured and predicted phases of these elements, in the same method. Most of those were relaxed by a learned potential and then loosely by DFT, which in a few left the potential's cell as it was.", "In our tests the cohesive energies of 22 transition metals missed by 0.4 eV per atom on average, and a compound carries its elements' errors in proportion.", "A label such as Li1 counts that element's sites, in the structure's order.", "The formation energy is relative to bcc Li, bcc V, O₂ molecules and F₂ molecules.", "The relaxed crystal is itself among the listed phases, one from the Materials Project.", "In a chromate or an alkali metal's vanadate, the gap in r²SCAN can be too wide, as four were by 15 to 23% in our tests."], "caution": "Some of these results are doubtful; see the notes after them.", "structure": {"cell": {"a": 5.934, "b": 8.447, "c": 8.78, "beta": 90.27}, "sites": [["Li", "4a", 0, 0.1044, 0], ["Li", "4a", -0.0052, 0.3082, 0.5071], ["Li", "4a", 0.2234, 0.1789, 0.7116], ["Li", "4a", 0.3968, 0.1206, 0.3873], ["V", "4a", 0.2065, 0.4139, 0.1941], ["O", "4a", 0.0049, 0.3139, 0.0934], ["O", "4a", 0.114, 0.3949, 0.7127], ["O", "4a", 0.2458, 0.3267, 0.3682], ["O", "4a", 0.4571, 0.4049, 0.0979], ["F", "4a", 0.2726, 0.0834, 0.8988]], "relaxed_in": "r²SCAN", "before_relaxation": {"source": "a calculated one from the Materials Project", "space_group": "Cc", "cell": {"a": 6.048, "b": 8.614, "c": 8.971, "beta": 90.7}, "sites": [["Li", "4a", 0, 0.1008, 0], ["Li", "4a", 0.0013, 0.3118, 0.5063], ["Li", "4a", 0.2283, 0.1839, 0.7131], ["Li", "4a", 0.4007, 0.1193, 0.3862], ["V", "4a", 0.209, 0.4099, 0.1922], ["O", "4a", 0.0046, 0.3102, 0.0929], ["O", "4a", 0.1166, 0.3989, 0.7107], ["O", "4a", 0.2486, 0.3249, 0.3668], ["O", "4a", 0.4585, 0.3997, 0.0964], ["F", "4a", 0.2716, 0.0837, 0.899]]}}, "values": {"formation_energy_eV_per_atom": -2.637, "energy_above_hull_meV_per_atom": 41, "cohesive_energy_eV_per_atom": 4.96, "band_gap_eV": 4.45, "gap_is_direct": false, "least_direct_gap_eV": 4.53, "density_g_per_cm3": 2.44, "volume_Å3_per_atom": 11.0, "magnetic_order": "none", "dimensions_of_bonding": 3, "is_polar": true, "nearest_neighbours_Å": {"V–O": 1.71, "Li–F": 1.85}, "neighbours": {"Li1, Li2, Li3 and Li4": "1 F at 1.85 to 1.88 Å and 3 O at 1.91 to 2.07 Å [LiFO₃, with angles of 89 to 130°]", "V": "4 O (3 at 1.71 and 1 at 1.72 Å) [VO₄ tetrahedron]", "O1, O2, O3 and O4": "1 V at 1.71 to 1.72 Å and 3 Li at 1.91 to 2.07 Å", "F": "4 Li (1 at 1.85, 2 at 1.86 and 1 at 1.88 Å)"}, "shortest_distances_of_other_pairs_Å": {"Li–Li": 2.5, "Li–V": 2.92}, "lowest_mixture_of_other_formulas": [{"formula": "Li3VO4", "space_group": "Pmn2_1", "share_of_atoms": 0.8, "formation_energy_eV_per_atom": -2.554, "structure_is_from": "the Materials Project"}, {"formula": "LiF", "space_group": "Fm-3m", "share_of_atoms": 0.2, "formation_energy_eV_per_atom": -3.171, "structure_is_from": "the Materials Project"}], "energy_above_that_mixture_meV_per_atom": 41}, "notes_on_the_results": {"notes": ["Through its 3 O and 1 F, each Li shares an edge with 1 Li, and corners with 7 Li (Li–F/O–Li 99 to 127°) and 3 V. Through its 4 O, V shares corners with 12 Li.", "Learned potentials relaxed some other structures of this formula and put them higher, and DFT didn't calculate them, so one may still be lower. The nearest is in space group P2_1, and is estimated to lie about 25 meV per atom higher.", "No moments survive from a start with parallel spins.", "The band gap is indirect, from Γ to the zone-boundary point k = (0.5, 0.5, 0). The least direct gap lies at the zone-boundary point k = (0.5, 0.5, 0). Here k is in the reciprocal axes of the conventional cell."]}, "run_times": {"relaxation_and_ground_state": ["The learned potential PET-OMat, first guess at the structure, which DFT may not use (20 atoms): 8 s on 4 vCPUs (AMD EPYC).", "r²SCAN single point (20 atoms, 48 k-points, spin-polarised): 29 s on 4 vCPUs (Intel Xeon).", "r²SCAN single point (20 atoms, 180 k-points): 9 s on 16 vCPUs (Intel Xeon).", "r²SCAN relaxation (20 atoms, 48 k-points, 5 steps): 16 s on 16 vCPUs (AMD EPYC).", "r²SCAN single point with band energies (20 atoms, 48 k-points, bands at 79 k-points): 16 s on 16 vCPUs (Intel Xeon).", "r²SCAN single point with band energies (20 atoms, 48 k-points, bands at 13 k-points): 22 s on 4 vCPUs (Intel Xeon).", "Together these used 15 vCPU-minutes."]}}